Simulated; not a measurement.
{"formula": "Ca7Ge6", "space_group": "Pnma", "property": "magnetic ground state among collinear orders", "method": {"name": "r²SCAN", "program": "dft", "known_error": "On metals with no moment on V to Ni or in an f shell in our tests, it told rightly whether a magnet has a net moment or is an antiferromagnet in 4 of 7, gave moments to 7 of 18 that have no magnetic order, and made weak magnets' moments several times too large. Its competing phases and elements may have used any of our builds. Put on one zero, their energies agreed within 0.13 meV per atom in nine of ten, but about one magnetic run in fifty ended in another state."}, "notes": ["The moments are spins alone, and a site's is that within a sphere whose radius is about 0.4 of its atom's shortest bond.", "A label such as Ca1 counts that element's sites, in the structure's order."], "caution": "Some of these results are doubtful; see the notes after them.", "structure": {"cell": {"a": 7.386, "b": 22.338, "c": 8.07}, "sites": [["Ca", "4c", 0.186, 0.25, 0.0173], ["Ca", "8d", 0.0175, 0.1627, 0.6786], ["Ca", "8d", 0.1453, 0.6437, 0.8169], ["Ca", "8d", 0.1651, 0.5183, 0.1788], ["Ge", "4c", 0.078, 0.25, 0.3769], ["Ge", "4c", 0.3102, 0.25, 0.6039], ["Ge", "8d", 0.0036, 0.5544, 0.5402], ["Ge", "8d", 0.1851, 0.0976, 0.9722]], "relaxed_in": "r²SCAN", "starting_structure": "a measured one from the Crystallography Open Database"}, "values": {"magnetic_order": "ferromagnetic", "kind_of_order_is_decided_in_this_method": false, "net_moment_μB_per_formula_unit": 0.51, "magnetisation_T": 0.018, "site_moments_μB": {"Ca1": 0.05, "Ge1": 0.06, "Ge2": 0.06}, "spin_polarisation_at_fermi_level_percent": -33, "list_of_orders": [{"order": "parallel spins", "energy_meV_per_magnetic_atom": 0}, {"order": "no moments", "energy_meV_per_magnetic_atom": 4.5}]}, "ground_state": {"method": "r²SCAN", "program": "dft", "energy_above_hull_meV_per_atom": 14}, "notes_on_the_results": {"notes": ["By their coarse meshes of k-points, the list's energies can be several meV off.", "The polarisation is averaged over about 0.1 eV, and is negative since it favours the minority spin.", "The magnetic order is undecided, since a rougher run with opposed spins, which are slight within the atomic spheres, ended near or below parallel spins and wasn't followed up. The values are for the lowest of the other states. DFT often gives a metal weak moments that the real one lacks, so this one's may not be real.", "No state is clearly lower than this one, of those found from eight collinear starts. The list's distances and energies, per magnetic atom, are from rougher runs with fewer k-points, on the structure relaxed from parallel spins. With the full k-points, and relaxed only where that promised a gain, the best other state lies 5.2 meV per magnetic atom higher. One rougher run, whose opposed spins are slight within the atomic spheres, ended 0.2 meV per magnetic atom above parallel spins, and isn't counted among the other states. So parallel spins may lead by less or not at all. The atoms that count as magnetic here are 1/7 of the Ca and 1/3 of the Ge."]}}